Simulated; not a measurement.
{"formula": "Sr5Cr2N6", "space_group": "C2/c", "property": "altermagnetism and spin splitting", "method": {"name": "r²SCAN", "program": "dft", "known_error": "Its classing of a given order agreed with a second analysis for all 137 antiferromagnets in our tests, so it is as sure as the calculated order and structure."}, "notes": ["The remaining notes are on the crystal's structure and ground state.", "r²SCAN can choose the wrong magnetic order, or give one to a crystal that really has none."], "caution": "The crystal's structure or ground state is in some doubt; see the notes after the results.", "values": {"is_altermagnet": false, "largest_spin_moment_within_a_sphere_μB": 0.92, "best_other_order_less_best_altermagnet_meV_per_magnetic_atom": -73}, "structure": {"cell": {"a": 10.252, "b": 6.514, "c": 13.527, "beta": 101.35}, "sites": [["Sr", "4e", 0, 0.1128, 0.25], ["Sr", "8f", 0.0684, 0.2348, 0.9969], ["Sr", "8f", 0.1583, 0.4159, 0.7161], ["Cr", "8f", 0.2246, 0.3628, 0.4277], ["N", "8f", 0.0636, 0.4477, 0.3724], ["N", "8f", 0.1509, 0.0483, 0.6427], ["N", "8f", 0.2234, 0.0668, 0.436]], "relaxed_in": "r²SCAN", "starting_structure": "a calculated one from the Materials Project"}, "ground_state": {"method": "r²SCAN", "program": "dft", "energy_above_hull_meV_per_atom": 67, "magnetic_order": "antiferromagnetic"}, "notes_on_the_results": {"notes": ["In the calculated order, spins are opposed in all of the Cr–Cr pairs at 2.42 Å. The real crystal's pattern can be another.", "It isn't an altermagnet, since an inversion takes one spin's atoms to the other's, which makes the two spins' bands the same at every k-point. Of the orders that were searched, the best altermagnet lies 73 meV per Cr higher. That compares the best order of each sort on the structure and k-points of the search's rougher runs, and so leaves out what each gains by relaxing.", "The remaining notes are on the crystal's structure and ground state.", "Calculated moments can open a gap as narrow as this crystal's in one that is really a metal, as r²SCAN's do in TaSe₂, though a real gap may also be wider."]}}